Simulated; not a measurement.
{"formula": "Zn2Ga9Al", "space_group": "P4/mmm", "property": "electric field gradients and quadrupole couplings", "method": {"name": "r²SCAN", "program": "dft", "known_error": "In our tests on 74 crystals, 83 quadrupole couplings of various elements lay typically 10% from the measured ones, and within 25% four times in five, though small ones can be far off."}, "notes": ["The gradients are for atoms at rest. Vzz is the tensor's principal value of largest size. A coupling is the size of eQVzz/h, for the isotope's tabulated quadrupole moment Q (Stone, IAEA, INDC(NDS)-0833, 2021). A site's number counts its element's sites in the structure's order."], "caution": "Some of these results are doubtful; see the notes after them.", "structure": {"cell": {"a": 5.105, "c": 8.042}, "sites": [["Zn", "2g", 0, 0, 0.3373], ["Ga", "1c", 0.5, 0.5, 0], ["Ga", "2e", 0, 0.5, 0.5], ["Ga", "2h", 0.5, 0.5, 0.3336], ["Ga", "4i", 0, 0.5, 0.168], ["Al", "1a", 0, 0, 0]], "relaxed_in": "r²SCAN", "starting_structure": "a calculated one from the Alexandria database"}, "values": {"sites": {"Zn": {"Vzz_1e21_V_per_m2": -3.21, "asymmetry": 0.0, "isotope": "67Zn", "quadrupole_coupling_size_MHz": 9.47, "highest_NQR_line_MHz": 2.84}, "Ga1": {"Vzz_1e21_V_per_m2": -2.81, "asymmetry": 0.0, "isotope": "69Ga", "quadrupole_coupling_size_MHz": 11.6, "highest_NQR_line_MHz": 5.8}, "Ga2": {"Vzz_1e21_V_per_m2": -3.05, "asymmetry": 0.07, "isotope": "69Ga", "quadrupole_coupling_size_MHz": 12.6, "highest_NQR_line_MHz": 6.31}, "Ga3": {"Vzz_1e21_V_per_m2": -2.52, "asymmetry": 0.0, "isotope": "69Ga", "quadrupole_coupling_size_MHz": 10.4, "highest_NQR_line_MHz": 5.22}, "Ga4": {"Vzz_1e21_V_per_m2": 2.43, "asymmetry": 0.81, "isotope": "69Ga", "quadrupole_coupling_size_MHz": 10.0, "highest_NQR_line_MHz": 5.54}, "Al": {"Vzz_1e21_V_per_m2": -1.12, "asymmetry": 0.0, "Vzz_axis": "along c (towards a neighbouring Zn)", "isotope": "27Al", "quadrupole_coupling_size_MHz": 3.98, "highest_NQR_line_MHz": 1.19}}}, "ground_state": {"method": "r²SCAN", "program": "dft", "energy_above_hull_meV_per_atom": 151, "magnetic_order": "none"}, "notes_on_the_results": {"notes": ["At Al, a coarser mesh of k-points changes the gradient by 7%.", "By Löwdin's projections, Al's p orbital along the axis of Vzz holds 0.81 electrons, and the two across it 0.60 each on average. These counts move charge from anions to cations, so they compare only between sites with like neighbours, and to about 0.03 electron. In our tests such counts followed large changes of a gradient, but not always those of about 10%.", "At Zn, Ga1, Ga2, Ga3 and Ga4, a coarser mesh of k-points may change the gradient by up to a quarter, or by 0.04 × 10²¹ V/m² where it is small.", "Where the asymmetry is near 1, Vzz's sign and axis say little.", "The remaining notes are on the crystal's structure and ground state.", "The crystal's relaxation moved far from the starting structure."]}, "run_times": {"this_property": ["r²SCAN single point with electric field gradients (12 atoms, 968 k-points): 13 s on 16 vCPUs (Intel Xeon).", "r²SCAN single point with electric field gradients (12 atoms, 392 k-points): 39 s on 4 vCPUs (Intel Xeon).", "r²SCAN single point (12 atoms, 392 k-points): 30 s on 4 vCPUs (Intel Xeon).", "Together these used 8.1 vCPU-minutes."]}}